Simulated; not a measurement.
{"formula": "Mg3Ni2IrIn3", "space_group": "P-62m", "property": "orbital make-up of the electronic states", "method": {"name": "r²SCAN, with Löwdin's projections of the states", "program": "our DFT code", "known_error": "In our tests on 61 crystals, our DFT code and VASP agreed within 0.05 eV on a centre and 1 point on a share nine times in ten, but another choice of orbitals often changes a share by 10 to 60% of itself, and typically moves a centre by 0.1 eV, or by 0.3 for an early metal's d and 0.7 for a metal's p."}, "notes": ["Our DFT code projects the states on free atoms' orbitals, made orthogonal by Löwdin's method, and our own script averages over energy, so counts and shares are approximate.", "A shell's centre is the mean energy of the middle 80% of its filled states, over all its element's atoms, and its marks are the means around their 10% and 90% points. Its count includes its share of the bonds, so a formally empty shell has one too.", "Energies are from the Fermi level, and states are counted down to −12 eV, or −17 for In 5s and In 5p. A shell may have gaps between its marks, so its centre is a mean and needn't be a level. Weight in a distant band can pull a mark far out, and the centre too.", "Densities of states are of both spins, and are converged to about 5%, except beside narrow peaks and in dips. Those at the Fermi level are averaged over about 0.1 eV, so beside a steep edge they take in its tail.", "The rest of the states lies in shells that aren't named, such as most elements' outer s, or in no orbital, as between the atoms. Most metals' empty p shells aren't projected on, so their neighbours' counts and shares take in part of that weight.", "These states are calculated without spin–orbit coupling, which would split In 5p and Ir 5d."], "structure": {"cell": {"a": 7.534, "c": 3.12}, "sites": [["Mg", "3f", 0.2808, 0, 0], ["Ni", "2c", "1/3", "2/3", 0], ["Ir", "1b", 0, 0, 0.5], ["In", "3g", 0.6198, 0, 0.5]], "relaxed_in": "r²SCAN", "starting_structure": "a calculated one from the Alexandria database"}, "values": {"filled_shells": {"Ni 3d": {"electrons_per_atom": 9.0, "centre_eV": -1.46, "lower_mark_eV": -2.4, "upper_mark_eV": -0.7}, "Ir 5d": {"electrons_per_atom": 8.6, "centre_eV": -2.33, "lower_mark_eV": -3.9, "upper_mark_eV": -1.1}, "In 5s": {"electrons_per_atom": 1.3, "centre_eV": -5.96, "lower_mark_eV": -8.6, "upper_mark_eV": -2.0}, "In 5p": {"electrons_per_atom": 2.7, "centre_eV": -3.29, "lower_mark_eV": -6.7, "upper_mark_eV": -0.6}}, "states_at_the_fermi_level_per_eV_per_atom": 0.42, "mean_states_per_eV_per_atom_in_ranges_from_the_fermi_level": {"−1.5 to 0 eV": 1.09, "−0.3 to 0 eV": 0.49, "0 to 0.3 eV": 0.36, "0 to 1.5 eV": 0.31}, "shares_at_the_fermi_level_percent": {"In 5p": 35, "Ni 3d": 30, "Ir 5d": 9, "In 5s": 6, "the rest": 20}, "states_at_the_fermi_level_per_eV_per_atom_of_its_element": {"Ni 3d": 0.56, "Ir 5d": 0.34, "In 5s": 0.081, "In 5p": 0.44}}, "ground_state": {"method": "r²SCAN", "program": "our DFT code", "energy_above_hull_meV_per_atom": 104, "magnetic_order": "none"}, "notes_on_the_results": {"notes": ["Within 1.5 eV of the Fermi level the density of states, per eV and atom and averaged over about 0.1 eV, is highest (3.01) at the lower end of that range. Within 1.5 eV of the Fermi level it is lowest (0.19) at +0.80 eV."]}, "run_times": {"this_property": ["Our DFT code, r²SCAN single point with density of states (9 atoms, 396 k-points, 2,100-point k-mesh for the density of states): 30 s on 16 vCPUs (Intel Xeon)."]}}